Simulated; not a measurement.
{"formula": "SrAgScTe3", "space_group": "P2_1/m", "property": "refractive index and optical absorption", "method": {"name": "r²SCAN+rVV10 by independent particles, moved to HSE06's gap, without excitons, local fields, phonons or spin–orbit coupling", "program": "dft", "known_error": "In our tests on 54 crystals with direct gaps over 1.2 eV, it missed the refractive index measured below the gap by 3% on average, while Abbe numbers were about a quarter too high, and absorption near the edge was often only half the measured."}, "notes": ["If p, d or f levels of Te form a band edge, spin–orbit coupling mixes them, which can brighten a weak or forbidden transition, though not one that parity forbids, and can shrink the spread between polarisations.", "The onsets share the error of HSE06's gap. In our tests on 80 compounds of Cu or Ag, HSE06 missed the measured gap by 0.35 eV on average, and was usually too narrow.", "The remaining notes are on the crystal's structure and ground state.", "r²SCAN+rVV10 puts Cu's and Ag's filled d levels too high, so such a compound's gap is typically 0.6 to 1.1 eV too narrow, and can close.", "With spin–orbit coupling a gap in r²SCAN+rVV10 is usually too narrow, so it needn't be nearer the real one than the gap without."], "caution": "Some of these results are doubtful; see the notes after them.", "structure": {"cell": {"a": 8.539, "b": 4.307, "c": 9.882, "beta": 104.96}, "sites": [["Ag", "2e", 0.0809, 0.25, 0.0857], ["Sr", "2e", 0.207, 0.25, 0.7598], ["Sc", "2e", 0.6791, 0.25, 0.6645], ["Te", "2e", 0.0971, 0.25, 0.371], ["Te", "2e", 0.5616, 0.25, 0.3548], ["Te", "2e", 0.7252, 0.25, 0.968]], "relaxed_in": "r²SCAN+rVV10", "starting_structure": "a calculated one from the Alexandria database"}, "values": {"refractive_index_at_long_wavelengths": 2.97, "electronic_permittivity": 8.82, "refractive_index_at_589_nm": 3.57, "refractive_index_at_589_nm_by_polarisation": {"at 34° from a": 3.36, "along b": 3.6, "at 49° from c": 3.74}, "birefringence_at_long_wavelengths": 0.117, "birefringence_at_589_nm": 0.378, "abbe_number": null, "onset_of_direct_absorption_at_1_per_μm_eV": 1.41, "onset_above_band_gap_eV": 0.41, "onset_of_direct_absorption_at_10_per_μm_eV": 2.27, "direct_absorption_at_589_nm_per_μm": 5.0, "efficiency_of_an_ideal_solar_cell_0.5_μm_thick_by_direct_absorption_percent": 20.3}, "ground_state": {"method": "r²SCAN+rVV10", "program": "dft", "energy_above_hull_meV_per_atom": 0, "magnetic_order": "none"}, "notes_on_the_results": {"notes": ["Every transition is moved up by 0.41 eV, which makes the least direct gap 1.08 eV, as in HSE06. The band gap in HSE06 is 1.00 eV, and without phonons nothing is absorbed between the two.", "The transition across r²SCAN+rVV10's least direct gap, at Γ, is forbidden or nearly so: its Kane energy 2|p|²/m is under 0.01 eV. The first transition at that point whose mean Kane energy is 1 eV or more lies 1.11 eV higher.", "Direct absorption that is under 1 per μm, but can still matter in a thick piece, begins at the least direct gap of 1.08 eV.", "Some polarisation reaches 1 per μm at 1.32 eV, and at 1.79 eV all of them do, a spread of 0.47 eV. The first polarisation lies along b and the last at 34° from c, 90° apart.", "Up to 8 eV, the mean ε₂, smoothed by 0.1 eV, has a peak of 10 at 3.8 eV.", "Light of 589 nm lies above the direct gap, so the index there is the real part of a complex one, which we haven't tested and which can change fast with the wavelength. The mean index rises by 0.1484 from 656 to 486 nm, for an Abbe number of 17.3, which doesn't count, since the crystal absorbs at or near those wavelengths.", "Sunlight (AM1.5G) offers 48.4 mA/cm² above the band gap of 1.00 eV, of which a film 500 nm thick on a mirror, with no reflection at its front, absorbs 31.7 by direct transitions. With only the radiative loss of a perfect absorber with that gap, a film's efficiency would be 20.3%.", "Spin–orbit coupling, which is left out, narrows the least direct gap by 0.19 eV, and may move the onsets by as much. The absorption at 589 nm could then be much stronger."]}, "run_times": {"this_property": ["HSE06 single point with band energies (12 atoms, 50 k-points, bands at 3 k-points): 46 s on 16 vCPUs (Intel Xeon).", "HSE06 single point (12 atoms, 50 k-points): 44 s on 16 vCPUs (Intel Xeon).", "r²SCAN+rVV10 single point with independent-particle optics (12 atoms, 96 k-points, 48-point k-mesh for the optics, 171 bands, k·p interpolation between the k-points): 59 s on 16 vCPUs (Intel Xeon).", "r²SCAN+rVV10 single point with independent-particle optics (12 atoms, 96 k-points, 1 k-point for the optics, 40 empty bands): 27 s on 16 vCPUs (Intel Xeon).", "Together these used 47 vCPU-minutes."]}}